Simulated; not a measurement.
{"formula": "LaCuO2", "space_group": "R-3m", "property": "the optical frequencies, with the atoms that move in each", "method": {"name": "lattice dynamics at Γ, starting from the crystal as relaxed in LDA", "program": "our DFT code", "run_in": "LDA", "as_run": ["Our DFT code calculated the vibrations at Γ by perturbation theory in LDA, for the relaxed crystal."], "in_general": "The harmonic frequencies at the zone centre of the primitive cell are calculated in the ground state's own method and magnetic order, for a metal or an insulator. They leave out the longitudinal shift, anharmonicity and the rest of the zone, so they can't show that a crystal is stable. Against 15 or more crystals' measurements, r²SCAN's and HSE06's highest frequency was typically 2 or 3% off, more if soft. Our DFT code gives the force constants, or VASP the forces on displaced atoms, from which our own scripts take them. The scripts impose the crystal's symmetry and the acoustic sum rule, and find the modes."}, "notes": ["Our DFT code calculated the vibrations at Γ by perturbation theory in LDA, for the relaxed crystal."], "values": {"lowest_optical_vibration_at_Γ_in_cm⁻¹": 118, "highest_vibration_at_Γ_without_the_longitudinal_shift_in_cm⁻¹": 674}, "structure": {"cell": {"a": 3.796, "c": 16.551}, "sites": [["La", "3a", 0, 0, 0], ["Cu", "3b", 0, 0, 0.5], ["O", "6c", 0, 0, 0.3933]], "relaxed_in": "LDA", "starting_structure": "a measured one from the Crystallography Open Database"}, "notes_on_the_results": {"notes": ["Optical vibrations at Γ in cm⁻¹, each with the element that has the largest share of its kinetic energy: 118 (×2, 69% Cu), 196 (42% Cu), 298 (×2, 86% O), 314 (×2, 100% O), 650 (69% O), 674 (100% O). In a polar crystal these are the transverse frequencies.", "Each element's frequency in cm⁻¹, if one of its atoms moved in every primitive cell, all in step, with the other atoms held, as a root mean square over sites and directions: La 119, Cu 240 and O 429. That leaves out the forces between an atom and its own copies, the nearest 3.8 Å away, so an atom that moved alone could be far faster. The root mean square of all the frequencies at Γ, with the three acoustic ones as zero, is 331 cm⁻¹."]}, "run_times": {"this_calculation": ["Our DFT code, LDA DFPT Γ-point phonons with their ground state (4 atoms, 196 k-points): 11 s on 4 vCPUs (AMD EPYC)."]}}